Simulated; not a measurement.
{"formula": "AgCuHgGeTe4", "space_group": "I-4", "property": "dielectric response", "method": {"name": "r²SCAN perturbation theory for the field, and r²SCAN+rVV10 finite displacements for the vibrations, at 0 K", "program": "dft", "known_error": "In our tests against measurements, in r²SCAN, electronic permittivities were typically 5% off (81 crystals)."}, "notes": ["HSE06, or a U, can also open a gap in a crystal that is really a metal, and an insulator's response then doesn't apply to it.", "The remaining notes are on the crystal's structure and ground state.", "r²SCAN+rVV10 puts Cu's and Ag's filled d levels too high, so such a compound's gap is typically 0.6 to 1.1 eV too narrow, and can close."], "structure": {"cell": {"a": 6.289, "c": 12.071}, "sites": [["Ag", "2a", 0, 0, 0], ["Cu", "2b", 0, 0, 0.5], ["Hg", "2c", 0, 0.5, 0.25], ["Ge", "2d", 0, 0.5, 0.75], ["Te", "8g", 0.2211, 0.2521, 0.6177]], "relaxed_in": "r²SCAN+rVV10", "starting_structure": "a calculated one from the Open Quantum Materials Database"}, "values": {"static_permittivity": null, "electronic_permittivity": null, "ionic_permittivity": null, "refractive_index": null, "principal_refractive_indices": null, "birefringence": null, "reflectance_below_the_gap": null, "electronic_polarisability_Å3_per_formula_unit": null, "static_permittivity_tensor": null, "electronic_permittivity_tensor": null, "born_charges_e": null, "infrared_active_frequencies_cm-1": null, "permittivity_that_each_adds": null, "other_optical_frequencies_cm-1": null, "highest_polar_longitudinal_frequency_cm-1": null}, "ground_state": {"method": "r²SCAN+rVV10", "program": "dft", "energy_above_hull_meV_per_atom": 8, "magnetic_order": "none"}, "notes_on_the_results": {"notes": ["No permittivity is given. In r²SCAN+rVV10 the crystal has no gap, so it screens a steady field completely.", "The crystal has no gap in r²SCAN+rVV10, and a separate run found one of 0.24 eV in HSE06. Band gap in HSE06, with spin–orbit coupling: none, or under 0.05 eV, against 0.24 eV without it."]}}